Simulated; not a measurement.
{"material": "PtSb on 6H-SiC(000-1)", "family": "contacts to silicon carbide", "design": {"semiconductor": "6H-SiC", "face": "(000-1)", "contact": "PtSb"}, "name": "PtSb on 6H-SiC(000-1)", "semiconductor": "6H-SiC", "semiconductor_face": "(000-1)", "contact": "PtSb", "contact_structure": "relaxed from COD 1538731", "contact_space_group": "P6_3/mmc", "spin": "none, so any magnetic order is left out", "terminating_element": null, "segregated_element": null, "method": "Periodic cells of alternating semiconductor and contact, each with two interfaces and its own orientation of the contact, which takes the strain. The learned potential PET-MAD chose each cell's endings and arrangement. Our DFT code then relaxed all but the semiconductor's middle in r²SCAN (PAW, 480 eV). A barrier joins r²SCAN's Fermi level to the bulk's HSE06 band edges through the electrostatic potential in that middle, with spin–orbit coupling in the valence edge. It is the named face's, and the interface energy is the mean of that face's and the opposite one's. The interface energy is against the bulk semiconductor and the strained contact, whose strain energy is the learned potential's, at the chemical potentials given, which are in the middle of any range that is left free, and against the pure element for any added atoms. That with no reservoir has each cell at the potentials that favour it least, of those that the two crystals allow. A relaxation has settled once its forces are under 0.12 eV/Å and the next step promises under 0.03 eV, or once they are under 0.35 eV/Å and two steps have gained under 0.03 eV.", "check_against_measurements": {"summary": "This method failed its comparison with measurements on such contacts. Against 8 published barriers of cleanly laid or reacted contacts on bare 6H-SiC, it was 0.39 eV off (root mean square), and 0.18 eV too high on average. Seven more, on oxygen-covered 3C-SiC, were 0.71 eV too low. Over all 15, the difference between two contacts was 0.51 eV off, which is worse than the 0.41 eV of predicting none, and had the right sign in only 12 of 23 pairs that differ by 0.2 eV or more. Most compounds, and interface energies, are unchecked. The calculated gaps are 0.11 to 0.14 eV under the measured ones in Hara's thesis (Kyoto University). So these values are this method's, and aren't known to be a real contact's.", "properties": {}}, "notes": ["on this polar face the barrier is rough, as the potential's slope in the semiconductor's middle is followed in a straight line to the face", "every interface is clean and at 0 K; the search lets the outer 3 to 4 Å of each crystal mix, which for a reactive metal can take up most or all of the contact, as that may be only 11 Å thick", "the search is short and can miss the lowest arrangement, and the barriers have no image lowering or band bending", "the k-mesh is shifted to leave out the zone's centre, so states at a band's very edge aren't sampled; a negative barrier means that the Fermi level lies in the band, and its size is rough", "VASP supplied the band edges' small steps from the k-mesh to the true extrema, and the spin–orbit shift", "the search could add or remove outer atoms, so the element that meets the contact needn't be the one that usually ends this face"], "electron_barrier_eV": 0.84, "hole_barrier_eV": 2.07, "hse06_band_gap_eV": 2.91, "interface_energy_J_per_m2": 0.87, "interface_energy_with_no_reservoir_J_per_m2": 1.61, "values_are": "means over the cells", "cells_without_a_result": 0, "barrier_standard_error_eV": 0.19, "barrier_standard_error_is": "from the 0.27 eV by which such a contact's cells usually scatter", "chemical_potentials_against_the_elements_eV": {"Si": -0.36, "C": -0.36, "Pt": -0.43, "Sb": -0.43}, "cells": [{"contact_face": "(0001)", "contact_strains_percent": [-2.6, -2.6], "area_angstrom2": 57.4, "formula": "C56Pt22Sb16Si63", "electron_barrier_eV": 0.84, "hole_barrier_eV": 2.06, "interface_energy_J_per_m2": 0.87, "rough_electron_barrier_at_the_opposite_face_eV": 1.5, "k_mesh": [4, 4, 1], "largest_force_eV_per_angstrom": 0.096, "relaxation_settled": true, "thickest_mixed_layer_angstrom": 0.0, "contact_atoms": 38, "contact_atoms_over_3.6_angstrom_from_the_semiconductors": 24, "structure_from_the_learned_potential": {"lattice_angstrom": [[6.153, 5.329, 0.0], [-7.692, 2.664, 0.0], [-3.441, 0.956, 35.503]], "species": ["Pt", "Pt", "Pt", "Pt", "Sb", "Sb", "Sb", "Sb", "Pt", "Pt", "Pt", "Pt", "Pt", "Pt", "Si", "Si", "Si", "Si", "Si", "Si", "Si", "C", "C", "C", "C", "C", "C", "C", "Si", "Si", "Si", "Si", "Si", "Si", "Si", "C", "C", "C", "C", "C", "C", "C", "Si", "Si", "Si", "Si", "Si", "Si", "Si", "C", "C", "C", "C", "C", "C", "C", "Si", "Si", "Si", "Si", "Si", "Si", "Si", "C", "C", "C", "C", "C", "C", "C", "Si", "Si", "Si", "Si", "Si", "Si", "Si", "C", "C", "C", "C", "C", "C", "C", "Si", "Si", "Si", "Si", "Si", "Si", "Si", "C", "C", "C", "C", "C", "C", "C", "Si", "Si", "Si", "Si", "Si", "Si", "Si", "C", "C", "C", "C", "C", "C", "C", "Si", "Si", "Si", "Si", "Si", "Si", "Si", "C", "C", "C", "C", "C", "C", "C", "Si", "Si", "Si", "Si", "Si", "Si", "Si", "Pt", "Pt", "Pt", "Pt", "Sb", "Sb", "Sb", "Sb", "Pt", "Pt", "Pt", "Pt", "Sb", "Sb", "Sb", "Sb", "Pt", "Pt", "Pt", "Pt", "Sb", "Sb", "Sb", "Sb"], "cartesian_positions_angstrom": [[-0.384, 6.607, -15.733], [0.41, 2.605, -15.716], [-3.471, 3.914, -15.66], [3.399, 5.184, -15.419], [-0.281, 0.405, -14.34], [-1.084, 4.399, -14.292], [-4.3, 1.831, -14.238], [2.668, 2.82, -14.1], [-0.377, 6.653, -12.839], [0.255, 2.478, -12.818], [1.796, 4.9, -12.671], [4.46, 4.361, -12.652], [-2.37, 1.674, -12.503], [-3.034, 4.343, -12.424], [-0.033, 7.063, -10.513], [0.028, 1.843, -10.515], [-4.504, 4.426, -10.431], [1.531, 4.466, -10.412], [-1.651, 4.44, -10.393], [4.622, 4.444, -10.364], [-3.052, 1.786, -10.305], [-6.127, 3.556, -9.902], [-0.037, 3.597, -9.81], [3.066, 3.543, -9.769], [1.529, 6.24, -9.769], [-1.484, 0.901, -9.754], [-1.552, 6.205, -9.745], [-3.08, 3.522, -9.615], [-6.148, 3.552, -7.943], [-0.013, 3.56, -7.897], [3.073, 3.55, -7.877], [1.53, 6.226, -7.874], [-1.536, 6.213, -7.865], [-1.517, 0.894, -7.863], [-3.08, 3.55, -7.782], [1.528, 2.66, -7.284], [-1.52, 7.995, -7.265], [3.08, 5.335, -7.263], [0.001, 5.325, -7.248], [-4.636, 2.666, -7.238], [-3.08, 5.34, -7.225], [-1.526, 2.663, -7.224], [-4.626, 2.666, -5.348], [-3.078, 5.337, -5.34], [-1.53, 2.663, -5.339], [0.002, 5.326, -5.353], [0.009, 0.003, -5.362], [1.536, 2.661, -5.371], [3.078, 5.332, -5.36], [-6.155, 3.557, -4.718], [3.07, 3.555, -4.723], [-3.078, 3.552, -4.719], [-1.534, 6.221, -4.719], [-1.535, 0.883, -4.721], [0.006, 3.552, -4.718], [1.539, 6.217, -4.72], [-6.153, 3.553, -2.831], [3.077, 3.553, -2.831], [-3.077, 3.553, -2.831], [-1.538, 6.217, -2.831], [-1.538, 0.888, -2.831], [0.0, 3.553, -2.831], [1.538, 6.217, -2.831], [0.0, 1.776, -2.204], [1.538, 4.441, -2.204], [-4.615, 4.441, -2.204], [4.615, 4.441, -2.204], [-3.077, 1.776, -2.204], [-1.538, 4.441, -2.204], [0.0, 7.105, -2.204], [0.0, 1.776, -0.317], [1.538, 4.441, -0.317], [-4.615, 4.441, -0.317], [4.615, 4.441, -0.317], [-3.077, 1.776, -0.317], [-1.538, 4.441, -0.317], [0.0, 7.105, -0.317], [-4.615, 2.664, 0.307], [-3.077, 5.329, 0.307], [-1.538, 2.664, 0.307], [0.0, 5.329, 0.307], [0.0, 0.0, 0.307], [1.538, 2.664, 0.307], [3.077, 5.329, 0.307], [-4.615, 2.664, 2.2], [-3.077, 5.329, 2.2], [-1.538, 2.664, 2.2], [0.0, 5.329, 2.2], [0.0, 0.0, 2.2], [1.538, 2.664, 2.2], [3.077, 5.329, 2.2], [0.0, 1.776, 2.831], [1.538, 4.441, 2.831], [-4.615, 4.441, 2.831], [4.615, 4.441, 2.831], [-3.077, 1.776, 2.831], [-1.538, 4.441, 2.831], [0.0, 7.105, 2.831], [0.007, 1.769, 4.716], [1.538, 4.439, 4.7], [-4.611, 4.428, 4.721], [4.616, 4.447, 4.716], [-3.07, 1.783, 4.721], [-1.549, 4.44, 4.721], [-0.008, 7.1, 4.716], [-6.147, 3.538, 5.37], [3.083, 3.546, 5.311], [-3.077, 3.55, 5.399], [-1.553, 6.215, 5.37], [-1.531, 0.898, 5.37], [-0.006, 3.547, 5.311], [1.538, 6.222, 5.31], [1.536, 6.219, 7.171], [-0.004, 3.545, 7.173], [3.081, 3.548, 7.172], [-6.129, 3.542, 7.269], [-1.545, 0.909, 7.268], [-1.556, 6.196, 7.269], [-3.077, 3.549, 7.318], [3.066, 5.315, 7.78], [0.015, 5.322, 7.781], [1.534, 2.675, 7.782], [-0.001, -0.004, 7.882], [-4.61, 2.626, 7.946], [-3.109, 5.339, 7.946], [-1.512, 2.682, 7.947], [2.726, 5.342, 9.619], [1.729, 2.949, 9.621], [0.157, 5.018, 9.621], [-0.0, 0.0, 9.72], [-3.614, 5.378, 9.818], [-1.228, 3.105, 9.818], [-4.388, 2.17, 9.819], [4.407, 4.707, 11.082], [-0.128, 6.794, 11.081], [0.328, 1.821, 11.083], [-3.078, 3.553, 11.213], [1.553, 4.452, 12.74], [-5.376, 3.282, 12.853], [-2.158, 5.687, 12.86], [-1.68, 1.693, 12.868], [0.119, 6.267, 14.094], [0.691, 2.307, 14.087], [3.836, 4.768, 14.109], [-3.072, 3.553, 14.218], [-4.65, 5.326, 15.599], [-0.734, 4.05, 15.584], [-7.668, 2.653, 15.571], [-3.83, 1.298, 15.601], [0.77, 2.212, 16.972], [-3.082, 3.567, 17.002], [3.858, 4.862, 16.976], [0.016, 6.222, 17.052], [-5.395, 3.077, 18.449], [-1.513, 1.784, 18.341], [-2.246, 5.783, 18.448], [1.511, 4.435, 18.452]]}, "structure_relaxed_in_r2scan": {"lattice_angstrom": [[6.153, 5.329, 0.0], [-7.692, 2.664, 0.0], [-3.407, 0.977, 35.525]], "species": ["Pt", "Pt", "Pt", "Pt", "Sb", "Sb", "Sb", "Sb", "Pt", "Pt", "Pt", "Pt", "Pt", "Pt", "Si", "Si", "Si", "Si", "Si", "Si", "Si", "C", "C", "C", "C", "C", "C", "C", "Si", "Si", "Si", "Si", "Si", "Si", "Si", "C", "C", "C", "C", "C", "C", "C", "Si", "Si", "Si", "Si", "Si", "Si", "Si", "C", "C", "C", "C", "C", "C", "C", "Si", "Si", "Si", "Si", "Si", "Si", "Si", "C", "C", "C", "C", "C", "C", "C", "Si", "Si", "Si", "Si", "Si", "Si", "Si", "C", "C", "C", "C", "C", "C", "C", "Si", "Si", "Si", "Si", "Si", "Si", "Si", "C", "C", "C", "C", "C", "C", "C", "Si", "Si", "Si", "Si", "Si", "Si", "Si", "C", "C", "C", "C", "C", "C", "C", "Si", "Si", "Si", "Si", "Si", "Si", "Si", "C", "C", "C", "C", "C", "C", "C", "Si", "Si", "Si", "Si", "Si", "Si", "Si", "Pt", "Pt", "Pt", "Pt", "Sb", "Sb", "Sb", "Sb", "Pt", "Pt", "Pt", "Pt", "Sb", "Sb", "Sb", "Sb", "Pt", "Pt", "Pt", "Pt", "Sb", "Sb", "Sb", "Sb"], "cartesian_positions_angstrom": [[-0.379, 6.625, -15.76], [0.455, 2.615, -15.751], [-3.468, 3.9, -15.656], [3.385, 5.228, -15.405], [-0.273, 0.415, -14.327], [-1.082, 4.399, -14.333], [-4.329, 1.855, -14.163], [2.67, 2.851, -14.106], [-0.401, 6.64, -12.825], [0.271, 2.492, -12.836], [1.766, 4.897, -12.648], [4.427, 4.378, -12.662], [-2.355, 1.663, -12.49], [-2.985, 4.344, -12.411], [-0.035, 7.06, -10.501], [0.028, 1.845, -10.52], [-4.494, 4.418, -10.428], [1.532, 4.456, -10.4], [-1.655, 4.438, -10.368], [4.618, 4.437, -10.372], [-3.054, 1.777, -10.302], [-6.125, 3.552, -9.91], [-0.039, 3.594, -9.803], [3.068, 3.534, -9.769], [1.53, 6.234, -9.767], [-1.48, 0.894, -9.761], [-1.556, 6.205, -9.738], [-3.077, 3.503, -9.604], [-6.144, 3.55, -7.947], [-0.018, 3.563, -7.894], [3.072, 3.544, -7.88], [1.532, 6.227, -7.874], [-1.538, 6.21, -7.864], [-1.513, 0.892, -7.871], [-3.078, 3.541, -7.78], [1.526, 2.659, -7.279], [-1.518, 7.993, -7.26], [3.082, 5.332, -7.26], [0.002, 5.327, -7.24], [-4.635, 2.664, -7.228], [-3.081, 5.334, -7.22], [-1.525, 2.658, -7.216], [-4.628, 2.664, -5.345], [-3.079, 5.335, -5.341], [-1.53, 2.661, -5.339], [0.002, 5.326, -5.352], [0.009, 0.002, -5.36], [1.533, 2.661, -5.37], [3.078, 5.33, -5.36], [-6.156, 3.558, -4.713], [3.07, 3.553, -4.72], [-3.078, 3.551, -4.714], [-1.535, 6.219, -4.715], [-1.534, 0.883, -4.717], [0.004, 3.553, -4.713], [1.54, 6.216, -4.716], [-6.153, 3.553, -2.831], [3.077, 3.553, -2.831], [-3.077, 3.553, -2.831], [-1.538, 6.217, -2.831], [-1.538, 0.888, -2.831], [0.0, 3.553, -2.831], [1.538, 6.217, -2.831], [0.0, 1.776, -2.204], [1.538, 4.441, -2.204], [-4.615, 4.441, -2.204], [4.615, 4.441, -2.204], [-3.077, 1.776, -2.204], [-1.538, 4.441, -2.204], [0.0, 7.105, -2.204], [0.0, 1.776, -0.317], [1.538, 4.441, -0.317], [-4.615, 4.441, -0.317], [4.615, 4.441, -0.317], [-3.077, 1.776, -0.317], [-1.538, 4.441, -0.317], [0.0, 7.105, -0.317], [-4.615, 2.664, 0.307], [-3.077, 5.329, 0.307], [-1.538, 2.664, 0.307], [0.0, 5.329, 0.307], [0.0, 0.0, 0.307], [1.538, 2.664, 0.307], [3.077, 5.329, 0.307], [-4.615, 2.664, 2.2], [-3.077, 5.329, 2.2], [-1.538, 2.664, 2.2], [0.0, 5.329, 2.2], [0.0, 0.0, 2.2], [1.538, 2.664, 2.2], [3.077, 5.329, 2.2], [0.0, 1.776, 2.831], [1.538, 4.441, 2.831], [-4.615, 4.441, 2.831], [4.615, 4.441, 2.831], [-3.077, 1.776, 2.831], [-1.538, 4.441, 2.831], [0.0, 7.105, 2.831], [0.007, 1.771, 4.719], [1.54, 4.442, 4.7], [-4.61, 4.429, 4.724], [4.62, 4.45, 4.719], [-3.065, 1.787, 4.723], [-1.549, 4.447, 4.724], [-0.007, 7.106, 4.719], [-6.147, 3.541, 5.374], [3.085, 3.548, 5.305], [-3.074, 3.554, 5.397], [-1.55, 6.223, 5.375], [-1.527, 0.9, 5.374], [-0.006, 3.552, 5.305], [1.543, 6.227, 5.304], [1.544, 6.225, 7.164], [-0.002, 3.554, 7.165], [3.086, 3.552, 7.166], [-6.131, 3.546, 7.283], [-1.535, 0.914, 7.282], [-1.554, 6.212, 7.285], [-3.073, 3.556, 7.323], [3.071, 5.316, 7.766], [0.023, 5.332, 7.766], [1.534, 2.685, 7.767], [0.003, 0.008, 7.921], [-4.603, 2.626, 7.942], [-3.112, 5.346, 7.946], [-1.503, 2.695, 7.943], [2.762, 5.344, 9.607], [1.724, 2.956, 9.605], [0.156, 5.041, 9.604], [0.002, 0.021, 9.778], [-3.629, 5.385, 9.829], [-1.214, 3.122, 9.822], [-4.374, 2.153, 9.818], [4.394, 4.704, 11.113], [-0.104, 6.782, 11.093], [0.354, 1.882, 11.121], [-3.072, 3.547, 11.201], [1.517, 4.389, 12.688], [-5.368, 3.289, 12.848], [-2.158, 5.625, 12.816], [-1.734, 1.682, 12.839], [0.131, 6.231, 13.992], [0.626, 2.286, 14.067], [3.788, 4.679, 14.008], [-3.13, 3.546, 14.249], [-4.698, 5.32, 15.584], [-0.766, 4.037, 15.577], [-7.698, 2.616, 15.52], [-3.856, 1.26, 15.569], [0.753, 2.179, 16.973], [-3.099, 3.566, 17.009], [3.855, 4.851, 16.958], [-0.001, 6.217, 16.984], [-5.379, 3.045, 18.492], [-1.478, 1.799, 18.389], [-2.202, 5.818, 18.465], [1.514, 4.458, 18.464]]}}, {"contact_face": "(10-10)", "contact_strains_percent": [-1.8, -3.6], "area_angstrom2": 65.6, "formula": "C72Pt26Sb18Si80", "electron_barrier_eV": 0.84, "hole_barrier_eV": 2.07, "interface_energy_J_per_m2": 0.87, "rough_electron_barrier_at_the_opposite_face_eV": 1.41, "k_mesh": [6, 2, 1], "largest_force_eV_per_angstrom": 0.052, "relaxation_settled": true, "thickest_mixed_layer_angstrom": 0.0, "contact_atoms": 44, "contact_atoms_over_3.6_angstrom_from_the_semiconductors": 27, "structure_from_the_learned_potential": {"lattice_angstrom": [[4.615, 2.664, 0.0], [-6.153, 10.658, 0.0], [1.079, -5.693, 38.046]], "species": ["Sb", "Sb", "Sb", "Sb", "Sb", "Sb", "Pt", "Pt", "Pt", "Pt", "Pt", "Pt", "Pt", "Pt", "Si", "Si", "Si", "Si", "Si", "Si", "Si", "Si", "C", "C", "C", "C", "C", "C", "C", "C", "Si", "Si", "Si", "Si", "Si", "Si", "Si", "Si", "C", "C", "C", "C", "C", "C", "C", "C", "Si", "Si", "Si", "Si", "Si", "Si", "Si", "Si", "C", "C", "C", "C", "C", "C", "C", "C", "Si", "Si", "Si", "Si", "Si", "Si", "Si", "Si", "C", "C", "C", "C", "C", "C", "C", "C", "Si", "Si", "Si", "Si", "Si", "Si", "Si", "Si", "C", "C", "C", "C", "C", "C", "C", "C", "Si", "Si", "Si", "Si", "Si", "Si", "Si", "Si", "C", "C", "C", "C", "C", "C", "C", "C", "Si", "Si", "Si", "Si", "Si", "Si", "Si", "Si", "C", "C", "C", "C", "C", "C", "C", "C", "Si", "Si", "Si", "Si", "Si", "Si", "Si", "Si", "C", "C", "C", "C", "C", "C", "C", "C", "Si", "Si", "Si", "Si", "Si", "Si", "Si", "Si", "C", "C", "C", "C", "C", "C", "C", "C", "Si", "Si", "Si", "Si", "Si", "Si", "Si", "Si", "Pt", "Pt", "Pt", "Pt", "Pt", "Pt", "Sb", "Sb", "Sb", "Sb", "Sb", "Sb", "Pt", "Pt", "Pt", "Pt", "Pt", "Pt", "Sb", "Sb", "Sb", "Sb", "Sb", "Sb", "Pt", "Pt", "Pt", "Pt", "Pt", "Pt"], "cartesian_positions_angstrom": [[-0.036, 9.827, -15.304], [2.103, 6.295, -15.331], [4.033, 2.738, -15.317], [0.762, 3.146, -14.376], [-1.245, 6.651, -13.885], [-3.458, 10.277, -13.764], [-1.081, 4.235, -12.829], [-3.414, 7.568, -12.75], [2.583, 2.051, -12.77], [-1.262, 9.304, -12.738], [-0.166, 1.332, -12.701], [1.71, 4.906, -12.662], [0.872, 7.456, -12.559], [-0.908, 12.09, -12.47], [-3.087, 7.138, -10.448], [-1.504, 4.442, -10.472], [-1.539, 9.74, -10.414], [3.038, 1.782, -10.423], [-0.01, 1.753, -10.416], [0.072, 7.149, -10.391], [1.559, 4.451, -10.393], [-4.666, 9.751, -10.342], [-1.512, 6.248, -9.858], [0.018, 3.543, -9.784], [-3.096, 8.897, -9.761], [-4.63, 11.529, -9.753], [-1.588, 11.517, -9.742], [0.015, 8.906, -9.731], [1.579, 6.231, -9.739], [3.071, 3.543, -9.732], [-1.529, 6.227, -7.918], [0.003, 3.552, -7.884], [-3.082, 8.885, -7.865], [0.006, 8.892, -7.858], [-4.622, 11.543, -7.86], [-1.556, 11.539, -7.852], [1.554, 6.225, -7.863], [3.075, 3.55, -7.856], [0.002, 5.335, -7.27], [-1.538, 7.994, -7.262], [-3.061, 5.342, -7.259], [-0.005, 10.664, -7.241], [1.534, 2.663, -7.244], [-1.543, 13.317, -7.24], [-1.53, 2.665, -7.243], [-3.088, 10.654, -7.234], [-4.615, 7.996, -5.348], [-3.079, 10.656, -5.344], [-3.069, 5.334, -5.358], [-1.537, 7.991, -5.359], [-1.534, 2.667, -5.35], [-0.0, 5.333, -5.363], [-0.0, -0.001, -5.346], [1.537, 2.665, -5.35], [-1.54, 11.545, -4.715], [1.537, 0.888, -4.715], [0.001, 8.881, -4.724], [-3.075, 8.879, -4.718], [1.539, 6.219, -4.726], [-1.535, 6.219, -4.721], [3.077, 3.553, -4.718], [0.002, 3.558, -4.72], [-1.538, 11.546, -2.831], [1.538, 0.888, -2.831], [0.0, 8.882, -2.831], [-3.077, 8.882, -2.831], [1.538, 6.217, -2.831], [-1.538, 6.217, -2.831], [3.077, 3.553, -2.831], [0.0, 3.553, -2.831], [-3.077, 12.434, -2.204], [0.0, 1.776, -2.204], [-1.538, 9.77, -2.204], [-4.615, 9.77, -2.204], [0.0, 7.105, -2.204], [-3.077, 7.105, -2.204], [1.538, 4.441, -2.204], [-1.538, 4.441, -2.204], [-3.077, 12.434, -0.317], [0.0, 1.776, -0.317], [-1.538, 9.77, -0.317], [-4.615, 9.77, -0.317], [0.0, 7.105, -0.317], [-3.077, 7.105, -0.317], [1.538, 4.441, -0.317], [-1.538, 4.441, -0.317], [-4.615, 7.993, 0.307], [-3.077, 10.658, 0.307], [-3.077, 5.329, 0.307], [-1.538, 7.993, 0.307], [-1.538, 2.664, 0.307], [0.0, 5.329, 0.307], [0.0, 0.0, 0.307], [1.538, 2.664, 0.307], [-4.615, 7.993, 2.2], [-3.077, 10.658, 2.2], [-3.077, 5.329, 2.2], [-1.538, 7.993, 2.2], [-1.538, 2.664, 2.2], [0.0, 5.329, 2.2], [0.0, 0.0, 2.2], [1.538, 2.664, 2.2], [-3.077, 12.434, 2.831], [0.0, 1.776, 2.831], [-1.538, 9.77, 2.831], [-4.615, 9.77, 2.831], [0.0, 7.105, 2.831], [-3.077, 7.105, 2.831], [1.538, 4.441, 2.831], [-1.538, 4.441, 2.831], [-3.075, 12.429, 4.712], [0.0, 1.776, 4.712], [-1.539, 9.762, 4.72], [-4.613, 9.765, 4.715], [-0.002, 7.106, 4.722], [-3.077, 7.1, 4.722], [1.538, 4.443, 4.713], [-1.541, 4.441, 4.718], [-1.534, 11.538, 5.344], [1.538, 0.885, 5.338], [-0.0, 8.88, 5.362], [-3.079, 8.873, 5.355], [1.534, 6.219, 5.353], [-1.538, 6.215, 5.36], [3.075, 3.549, 5.334], [0.001, 3.556, 5.339], [3.071, 3.543, 7.21], [0.003, 3.555, 7.217], [1.533, 0.884, 7.216], [-1.534, 11.537, 7.224], [1.534, 6.219, 7.239], [-3.077, 8.872, 7.242], [-1.535, 6.216, 7.25], [0.002, 8.882, 7.252], [-1.531, 2.66, 7.821], [-3.075, 10.655, 7.837], [4.607, 2.654, 7.836], [1.528, 2.66, 7.85], [-1.535, 7.992, 7.885], [-3.074, 5.332, 7.89], [-0.0, 5.322, 7.893], [-4.617, 7.989, 7.904], [-1.517, 2.653, 9.684], [-3.082, 10.662, 9.709], [4.595, 2.657, 9.715], [1.523, 2.645, 9.739], [-1.53, 8.004, 9.779], [-3.06, 5.334, 9.785], [0.015, 5.319, 9.796], [-4.614, 7.994, 9.816], [-4.642, 11.518, 10.325], [3.057, 3.54, 10.324], [1.588, 6.216, 10.347], [-3.061, 8.906, 10.395], [0.001, 3.528, 10.426], [-1.524, 6.232, 10.435], [-1.561, 11.563, 10.409], [0.013, 8.865, 10.453], [-4.454, 11.232, 12.165], [2.916, 3.844, 12.164], [1.883, 5.915, 12.16], [-3.242, 9.209, 12.255], [-1.526, 6.453, 12.303], [-1.823, 11.686, 12.287], [-0.148, 3.286, 12.332], [-0.06, 8.666, 12.349], [-3.266, 7.34, 13.613], [1.654, 2.459, 13.611], [-0.141, 0.286, 13.644], [-1.538, 4.615, 13.732], [-1.539, 9.904, 13.746], [0.391, 6.611, 13.726], [0.893, 4.377, 15.312], [-3.048, 11.485, 15.328], [-1.126, 7.874, 15.497], [-4.337, 8.096, 16.298], [-2.23, 4.603, 16.429], [-0.229, 1.045, 16.374], [-0.078, 3.527, 17.747], [-2.077, 6.972, 17.806], [-4.223, 10.628, 17.635], [2.251, 4.84, 17.692], [0.172, 8.468, 17.792], [-1.907, 11.977, 17.733], [2.061, 2.384, 18.994], [0.178, 6.003, 19.016], [-2.077, 9.489, 18.902], [-1.217, 2.842, 20.231], [-3.24, 6.344, 20.216], [-5.379, 9.945, 20.14], [-0.981, 5.32, 21.316], [-3.178, 8.844, 21.316], [0.923, 1.653, 21.531], [1.322, 6.686, 21.744], [-0.866, 10.128, 21.291], [3.201, 3.047, 21.41]]}, "structure_relaxed_in_r2scan": {"lattice_angstrom": [[4.615, 2.664, 0.0], [-6.153, 10.658, 0.0], [1.124, -5.707, 38.044]], "species": ["Sb", "Sb", "Sb", "Sb", "Sb", "Sb", "Pt", "Pt", "Pt", "Pt", "Pt", "Pt", "Pt", "Pt", "Si", "Si", "Si", "Si", "Si", "Si", "Si", "Si", "C", "C", "C", "C", "C", "C", "C", "C", "Si", "Si", "Si", "Si", "Si", "Si", "Si", "Si", "C", "C", "C", "C", "C", "C", "C", "C", "Si", "Si", "Si", "Si", "Si", "Si", "Si", "Si", "C", "C", "C", "C", "C", "C", "C", "C", "Si", "Si", "Si", "Si", "Si", "Si", "Si", "Si", "C", "C", "C", "C", "C", "C", "C", "C", "Si", "Si", "Si", "Si", "Si", "Si", "Si", "Si", "C", "C", "C", "C", "C", "C", "C", "C", "Si", "Si", "Si", "Si", "Si", "Si", "Si", "Si", "C", "C", "C", "C", "C", "C", "C", "C", "Si", "Si", "Si", "Si", "Si", "Si", "Si", "Si", "C", "C", "C", "C", "C", "C", "C", "C", "Si", "Si", "Si", "Si", "Si", "Si", "Si", "Si", "C", "C", "C", "C", "C", "C", "C", "C", "Si", "Si", "Si", "Si", "Si", "Si", "Si", "Si", "C", "C", "C", "C", "C", "C", "C", "C", "Si", "Si", "Si", "Si", "Si", "Si", "Si", "Si", "Pt", "Pt", "Pt", "Pt", "Pt", "Pt", "Sb", "Sb", "Sb", "Sb", "Sb", "Sb", "Pt", "Pt", "Pt", "Pt", "Pt", "Pt", "Sb", "Sb", "Sb", "Sb", "Sb", "Sb", "Pt", "Pt", "Pt", "Pt", "Pt", "Pt"], "cartesian_positions_angstrom": [[-0.046, 9.811, -15.303], [2.16, 6.352, -15.344], [3.99, 2.742, -15.296], [0.753, 3.116, -14.381], [-1.171, 6.694, -13.878], [-3.523, 10.223, -13.777], [-1.067, 4.258, -12.853], [-3.403, 7.516, -12.797], [2.591, 2.022, -12.793], [-1.292, 9.3, -12.772], [-0.151, 1.313, -12.696], [1.729, 4.873, -12.653], [0.927, 7.456, -12.515], [-0.932, 12.038, -12.418], [-3.094, 7.137, -10.465], [-1.516, 4.437, -10.488], [-1.531, 9.738, -10.42], [3.035, 1.79, -10.43], [-0.015, 1.744, -10.407], [0.07, 7.143, -10.376], [1.555, 4.451, -10.377], [-4.658, 9.758, -10.321], [-1.516, 6.245, -9.865], [0.012, 3.539, -9.79], [-3.09, 8.895, -9.767], [-4.628, 11.532, -9.744], [-1.588, 11.517, -9.748], [0.015, 8.904, -9.731], [1.573, 6.226, -9.724], [3.066, 3.546, -9.724], [-1.53, 6.227, -7.924], [0.002, 3.548, -7.889], [-3.08, 8.888, -7.871], [0.007, 8.893, -7.861], [-4.619, 11.544, -7.857], [-1.557, 11.538, -7.855], [1.553, 6.222, -7.857], [3.072, 3.551, -7.855], [-0.001, 5.333, -7.264], [-1.537, 7.995, -7.258], [-3.062, 5.342, -7.252], [-0.003, 10.666, -7.238], [1.533, 2.662, -7.235], [-1.542, 13.316, -7.235], [-1.53, 2.665, -7.234], [-3.086, 10.654, -7.226], [-4.616, 7.996, -5.348], [-3.079, 10.656, -5.341], [-3.068, 5.334, -5.357], [-1.538, 7.991, -5.358], [-1.535, 2.667, -5.348], [-0.002, 5.331, -5.362], [-0.002, -0.002, -5.346], [1.535, 2.665, -5.347], [-1.539, 11.545, -4.712], [1.536, 0.888, -4.712], [0.001, 8.881, -4.722], [-3.075, 8.879, -4.715], [1.538, 6.22, -4.722], [-1.535, 6.219, -4.718], [3.076, 3.553, -4.714], [0.0, 3.557, -4.715], [-1.538, 11.546, -2.831], [1.538, 0.888, -2.831], [0.0, 8.882, -2.831], [-3.077, 8.882, -2.831], [1.538, 6.217, -2.831], [-1.538, 6.217, -2.831], [3.077, 3.553, -2.831], [0.0, 3.553, -2.831], [-3.077, 12.434, -2.204], [0.0, 1.776, -2.204], [-1.538, 9.77, -2.204], [-4.615, 9.77, -2.204], [0.0, 7.105, -2.204], [-3.077, 7.105, -2.204], [1.538, 4.441, -2.204], [-1.538, 4.441, -2.204], [-3.077, 12.434, -0.317], [0.0, 1.776, -0.317], [-1.538, 9.77, -0.317], [-4.615, 9.77, -0.317], [0.0, 7.105, -0.317], [-3.077, 7.105, -0.317], [1.538, 4.441, -0.317], [-1.538, 4.441, -0.317], [-4.615, 7.993, 0.307], [-3.077, 10.658, 0.307], [-3.077, 5.329, 0.307], [-1.538, 7.993, 0.307], [-1.538, 2.664, 0.307], [0.0, 5.329, 0.307], [0.0, 0.0, 0.307], [1.538, 2.664, 0.307], [-4.615, 7.993, 2.2], [-3.077, 10.658, 2.2], [-3.077, 5.329, 2.2], [-1.538, 7.993, 2.2], [-1.538, 2.664, 2.2], [0.0, 5.329, 2.2], [0.0, 0.0, 2.2], [1.538, 2.664, 2.2], [-3.077, 12.434, 2.831], [0.0, 1.776, 2.831], [-1.538, 9.77, 2.831], [-4.615, 9.77, 2.831], [0.0, 7.105, 2.831], [-3.077, 7.105, 2.831], [1.538, 4.441, 2.831], [-1.538, 4.441, 2.831], [-3.076, 12.432, 4.711], [-0.002, 1.777, 4.711], [-1.539, 9.766, 4.72], [-4.614, 9.767, 4.714], [-0.003, 7.107, 4.721], [-3.078, 7.102, 4.722], [1.536, 4.444, 4.712], [-1.542, 4.444, 4.718], [-1.534, 11.542, 5.343], [1.536, 0.887, 5.334], [-0.002, 8.882, 5.362], [-3.078, 8.875, 5.354], [1.532, 6.22, 5.352], [-1.539, 6.218, 5.361], [3.073, 3.55, 5.332], [-0.002, 3.558, 5.337], [3.067, 3.544, 7.208], [-0.002, 3.556, 7.216], [1.527, 0.886, 7.212], [-1.535, 11.541, 7.226], [1.531, 6.222, 7.24], [-3.078, 8.874, 7.244], [-1.537, 6.219, 7.253], [0.001, 8.885, 7.255], [-1.537, 2.661, 7.815], [-3.079, 10.659, 7.828], [4.602, 2.658, 7.836], [1.524, 2.659, 7.841], [-1.534, 7.996, 7.891], [-3.076, 5.335, 7.888], [-0.003, 5.324, 7.888], [-4.616, 7.992, 7.904], [-1.534, 2.649, 9.678], [-3.089, 10.667, 9.695], [4.588, 2.662, 9.721], [1.513, 2.646, 9.732], [-1.531, 8.009, 9.79], [-3.067, 5.33, 9.789], [0.008, 5.315, 9.798], [-4.612, 8.002, 9.823], [-4.644, 11.524, 10.321], [3.04, 3.542, 10.318], [1.58, 6.208, 10.351], [-3.058, 8.925, 10.396], [-0.016, 3.521, 10.406], [-1.53, 6.23, 10.438], [-1.566, 11.562, 10.389], [0.014, 8.871, 10.468], [-4.459, 11.25, 12.17], [2.866, 3.82, 12.167], [1.846, 5.912, 12.176], [-3.174, 9.262, 12.259], [-1.56, 6.37, 12.311], [-1.85, 11.657, 12.256], [-0.168, 3.264, 12.308], [0.01, 8.72, 12.373], [-3.215, 7.412, 13.609], [1.6, 2.459, 13.62], [-0.162, 0.239, 13.59], [-1.531, 4.566, 13.737], [-1.475, 9.931, 13.765], [0.335, 6.691, 13.666], [0.844, 4.404, 15.333], [-2.993, 11.552, 15.344], [-1.164, 7.848, 15.54], [-4.346, 8.106, 16.256], [-2.221, 4.597, 16.453], [-0.178, 1.08, 16.318], [-0.087, 3.605, 17.875], [-2.011, 6.919, 17.898], [-4.185, 10.58, 17.588], [2.301, 4.8, 17.646], [0.18, 8.52, 17.768], [-1.909, 12.007, 17.787], [2.026, 2.335, 18.999], [0.275, 6.043, 19.089], [-2.072, 9.487, 18.903], [-1.199, 2.825, 20.234], [-3.196, 6.354, 20.238], [-5.344, 9.954, 20.136], [-0.983, 5.282, 21.343], [-3.158, 8.881, 21.359], [0.941, 1.604, 21.64], [1.317, 6.66, 21.71], [-0.82, 10.101, 21.237], [3.201, 3.049, 21.311]]}}], "notes_on_the_results": {"notes": ["the search could add or remove atoms at the chemical potentials given, as if from a reservoir, and the interface energy includes what that gained; had the two crystals been their only source, with pure elements left over, the same cells would give 1.61 J/m², or less if those elements reacted in turn"]}, "run_times": ["structure search with the learned potential PET-MAD, 2 runs (157 to 196 atoms): 682 to 881 s each on 16 vCPUs (AMD EPYC, Intel Xeon).", "r²SCAN relaxation in our DFT code, 2 runs (157 to 196 atoms): 197 to 1,031 s each on 16 vCPUs (Intel Xeon).", "r²SCAN single point in our DFT code (157 atoms): 604 s on 16 vCPUs (Intel Xeon).", "r²SCAN single point in our DFT code (196 atoms): 281 s on 16 vCPUs (Intel Xeon)."]}